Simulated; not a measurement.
{"formula": "CsAuPaS3", "space_group": "Cmcm", "property": "electric field gradients and quadrupole couplings", "method": {"name": "r²SCAN+rVV10", "program": "dft", "known_error": "These runs use the DFT code's usual PAW data, as the ground state did."}, "notes": ["The gradients are for atoms at rest. Vzz is the tensor's principal value of largest size. A coupling is the size of eQVzz/h, for the isotope's tabulated quadrupole moment Q (Stone, IAEA, INDC(NDS)-0833, 2021). A site's number counts its element's sites in the structure's order.", "Spin–orbit coupling is left out, which can move the gradients at and beside Au and Pa. In our tests it moved some heavy elements' by next to nothing, and Bi's in Bi₂Se₃ by over half.", "The gradients are those of the magnetic state, whose order, uneven filling of the orbitals or slight distortion can give a site a gradient or an asymmetry that the structure's symmetry forbids. Where it makes a site's atoms differ, the largest is given. An NQR line leaves out the hyperfine field of that order, which would split it.", "The remaining notes are on the crystal's structure and ground state.", "Few compounds of Pa have been made, so a missing competing phase is likelier than usual.", "A partly filled 5f shell has several states in r²SCAN, and a calculation can end in one that is up to 0.1 eV per atom above the lowest, with another gap and another ranking of the magnetic orders.", "r²SCAN puts the filled 5f levels of protactinium too high and the empty ones too low, so the real gap may be much wider than r²SCAN's.", "With spin–orbit coupling a gap in r²SCAN+rVV10 is usually too narrow, so it needn't be nearer the real one than the gap without.", "r²SCAN+rVV10 can choose the wrong magnetic order, or give one to a crystal that really has none."], "caution": "The crystal's structure or ground state is in some doubt; see the notes after the results.", "values": {"sites": {"Cs": {"Vzz_1e21_V_per_m2": 7.34, "asymmetry": 0.58, "isotope": "133Cs", "quadrupole_coupling_size_MHz": 0.609, "highest_NQR_line_MHz": 0.126}, "Au": {"Vzz_1e21_V_per_m2": -19.4, "asymmetry": 0.24, "Vzz_axis": "along c", "isotope": "197Au", "quadrupole_coupling_size_MHz": 256, "highest_NQR_line_MHz": 129}, "Pa": {"Vzz_1e21_V_per_m2": null}, "S1": {"Vzz_1e21_V_per_m2": -5.11, "asymmetry": 0.79, "isotope": "33S", "quadrupole_coupling_size_MHz": 8.58, "highest_NQR_line_MHz": 4.71}, "S2": {"Vzz_1e21_V_per_m2": 9.29, "asymmetry": 0.04, "isotope": "33S", "quadrupole_coupling_size_MHz": 15.6, "highest_NQR_line_MHz": 7.8}}}, "structure": {"cell": {"a": 4.13, "b": 15.243, "c": 10.483}, "sites": [["Cs", "4c", 0, 0.2598, 0.25], ["Au", "4c", 0, 0.5543, 0.25], ["Pa", "4a", 0, 0, 0], ["S", "4c", 0, 0.9448, 0.25], ["S", "8f", 0, 0.3809, 0.5393]], "relaxed_in": "r²SCAN+rVV10", "starting_structure": "a guess, made by putting other elements into a known structure and scaling its cell"}, "ground_state": {"method": "r²SCAN+rVV10", "program": "dft", "energy_above_hull_meV_per_atom": 114, "magnetic_order": "antiferromagnetic", "kind_of_order_is_decided_in_this_method": false}, "notes_on_the_results": {"notes": ["In 10²¹ V/m², Vzz comes out as +13.5 (asymmetry 0.08) at Pa. That isn't given as a value, since the f shell may be partly filled, and this calculation can't be relied on for which of its orbitals are filled.", "By Löwdin's projections in the DFT code, Au's d orbitals hold 9.65 electrons, and dxy + dx²−y² − (dxz + dyz)/2 − dz² is +0.10, with z along the axis of Vzz. These counts move charge from anions to cations, so they compare only between sites with like neighbours, and to about 0.03 electron. A positive imbalance makes Vzz more positive, but uneven p orbitals, which aren't counted, often outweigh it.", "The gradient at Au is less sure than the known error says. Those of linear gold(I) were 11 to 38% too small, and those of square-planar gold(III) up to 1.9 mm/s off, most of all where the measured one is near zero.", "The remaining notes are on the crystal's structure and ground state.", "The ground state's moments on protactinium are the spins alone, without the orbital moments that spin–orbit coupling brings. The real moments on protactinium, and their order, may be quite different, or they may vanish."]}, "run_times": {"this_property": ["r²SCAN+rVV10 single point with electric field gradients (24 atoms, 60 k-points, spin-polarised): 2.7 min on 16 vCPUs (Intel Xeon).", "r²SCAN+rVV10 single point (24 atoms, 60 k-points, spin-polarised): 2.9 min on 16 vCPUs (Intel Xeon).", "Together these used 89 vCPU-minutes."]}}